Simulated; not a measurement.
{"formula": "Mg7Si4O14(OH)2", "space_group": "C2", "property": "the volume at which its energy is least, and the bulk modulus", "method": {"name": "AFQMC on the volume, starting from the crystal as relaxed in r²SCAN", "program": "Our DFT code; VASP 6.6.1", "by_quantity": ["bulk modulus: AFQMC, under hydrostatic pressure; in a supercell of 29 atoms, carried to the infinite crystal by the RPA", "volume: AFQMC; in a supercell of 29 atoms, carried to the infinite crystal by the RPA"], "in_general": "Auxiliary-field quantum Monte Carlo (AFQMC), without a constraint, in a supercell of up to 168 electrons, carried to the infinite crystal by Hartree–Fock and the random-phase approximation (RPA). It takes three volumes, without vibrations. For twelve simple crystals its volumes lay 0.9% above the measurements in Goldzak et al. (2022) on average, and r²SCAN's 1.2%. Its bulk moduli missed by 2% (at most 8%), and r²SCAN's by 3%. Our DFT code does the random walk, with harder atomic datasets than a ground state's, at their own cutoff. VASP gives Hartree–Fock and the RPA. Our own scripts choose the supercells, extrapolate in the basis and the k-mesh, and add the parts.", "caveats": ["Our DFT code calculated the energy by auxiliary-field quantum Monte Carlo (AFQMC) at 8.41, 9.30 and 10.28 Å³ per atom, in a supercell of 29 atoms at one k-point, with a basis made from PBEsol's orbitals. VASP carried it to the infinite crystal by the random-phase approximation (RPA) on Hartree–Fock orbitals. The cell's shape changes as it does under a slight pressure in r²SCAN. At each volume, r²SCAN relaxed the atoms.", "The errors are judged from the walk's noise, and from our tests on other crystals against measurements and in larger supercells.", "Real hydrous wadsleyite has its Mg vacancies mostly on one site, at random, with H on the O beside them. This is an ordered model of it."]}, "notes": ["Our DFT code calculated the energy by auxiliary-field quantum Monte Carlo (AFQMC) at 8.41, 9.30 and 10.28 Å³ per atom, in a supercell of 29 atoms at one k-point, with a basis made from PBEsol's orbitals. VASP carried it to the infinite crystal by the random-phase approximation (RPA) on Hartree–Fock orbitals. The cell's shape changes as it does under a slight pressure in r²SCAN. At each volume, r²SCAN relaxed the atoms.", "The errors are judged from the walk's noise, and from our tests on other crystals against measurements and in larger supercells. The curve's shape is r²SCAN's: the volume takes only its slope from AFQMC, and the bulk modulus its curvature too."], "structure": {"cell": {"a": 10.192, "b": 11.598, "c": 5.668, "beta": 126.4}, "sites": [["Mg", "2a", 0, 0, 0], ["Mg", "2a", 0, 0.269, 0], ["Mg", "2b", 0, -0.0079, 0.5], ["Mg", "4c", 0.2211, 0.6344, 0.98], ["Mg", "4c", 0.2279, 0.3785, -0.0504], ["H", "4c", 0.0669, 0.1689, 0.4108], ["Si", "4c", 0.1371, 0.5054, 0.382], ["Si", "4c", 0.1341, 0.7612, 0.3888], ["O", "4c", 0.0106, 0.4004, 0.2515], ["O", "4c", 0.0044, 0.869, 0.2533], ["O", "4c", 0.0184, 0.1287, 0.7683], ["O", "4c", 0.0346, 0.6329, 0.2873], ["O", "4c", 0.2489, 0.5073, 0.2595], ["O", "4c", 0.2511, 0.509, 0.7432], ["O", "4c", 0.2414, 0.7544, 0.2642], ["O", "4c", 0.2475, 0.7599, 0.7493]], "relaxed_in": "r²SCAN", "starting_structure": "a guess, made by putting two H in place of one Mg in eight in wadsleyite from the Crystallography Open Database"}, "values": {"volume_by_AFQMC_in_Å³_per_atom": 9.32, "correction_by_AFQMC_to_the_volume_in_%": 0.2, "bulk_modulus_by_AFQMC_in_GPa": 135}, "notes_on_the_results": {"notes": ["Volume by AFQMC: 9.32 ± 0.10 Å³ per atom, with the atoms at rest, which is 0.2% larger than r²SCAN's 9.30. The difference is no more than the error, so it doesn't settle which volume is the larger.", "Bulk modulus by AFQMC: 135 ± 11 GPa, at that volume. On the same path r²SCAN gives 143 GPa, at its own volume.", "From the smallest volume to the largest, AFQMC's energy changes by −12 meV per atom, and r²SCAN's by −8. Of AFQMC's, Hartree–Fock gives −6, the RPA's correlation 25 and the walk −32.", "Found in the same way, and set against r²SCAN's, the volume with Hartree–Fock alone is about the same, and with the RPA on Hartree–Fock orbitals it is about 2% smaller."], "on_the_method": {"uncertainty_of_the_calculation": {"bulk modulus": "11 GPa", "volume": "0.1 Å³ per atom"}}}, "run_times": {"this_calculation": ["Our DFT code, PBEsol ground state (29 atoms, 12 k-points): 14 s on 4 vCPUs (Intel Xeon).", "Our DFT code, r²SCAN relaxation in a fixed cell, 7 runs (29 atoms, 168 k-points): from 25 s (4 steps) to 2.2 min (5 steps) on 16 vCPUs, summing to 7.5 min.", "Our DFT code, free-projection AFQMC energy with its PBEsol orbitals, 3 runs (29 atoms, 1 k-point, 128 correlated electrons, 416 orbitals): from 43 min to 72 min (both of those: statistical error of 0.4 meV per atom) on 60 vCPUs (AMD EPYC), summing to 2.9 h."]}}